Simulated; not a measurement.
{"formula": "CsRbCuF6", "space_group": "C2", "property": "magnetic ground state among collinear orders", "method": {"name": "r²SCAN", "program": "dft", "known_error": "On insulators without a U in our tests, it told rightly whether a magnet has a net moment or is an antiferromagnet in 124 of 135, missed measured ordered moments by 0.4 μB on average, and gave an order to 9 of 22 that really have none. Its competing phases and elements may have used any of our builds. Put on one zero, their energies agreed within 0.13 meV per atom in nine of ten, but about one magnetic run in fifty ended in another state."}, "notes": ["The moments are spins alone, and a site's is that within a sphere whose radius is about 0.4 of its atom's shortest bond.", "A label such as F1 counts that element's sites, in the structure's order."], "caution": "Some of these results are doubtful; see the notes after them.", "values": {"magnetic_order": "ferromagnetic", "kind_of_order_is_decided_in_this_method": false, "net_moment_μB_per_formula_unit": 1.0, "magnetisation_T": 0.06, "site_moments_μB": {"Cu": 0.53, "F1": 0.13, "F2": 0.13, "F3": -0.03}, "list_of_orders_from_another_structure_or_filling": [{"order": "parallel spins", "energy_meV_per_magnetic_atom": 0}, {"order": "spins opposed in all of the Cu–Cu pairs at 5.54 Å and all at 6.38 Å", "energy_meV_per_magnetic_atom": 0.1}, {"order": "spins opposed in none of the Cu–Cu pairs at 5.54 Å and half at 6.38 Å", "energy_meV_per_magnetic_atom": 0.2}, {"order": "spins opposed in none of the Cu–Cu pairs at 5.54 Å and all at 6.38 Å", "energy_meV_per_magnetic_atom": 0.4}]}, "structure": {"cell": {"a": 6.405, "b": 11.04, "c": 5.537, "beta": 91.25}, "sites": [["Cs", "2a", 0, 0, 0], ["Rb", "2b", 0, 0.6604, 0.5], ["Cu", "2b", 0, 0.3271, 0.5], ["F", "4c", 0.1232, 0.2068, 0.6908], ["F", "4c", 0.1304, 0.4455, 0.6888], ["F", "4c", 0.2165, 0.3284, 0.3103]], "relaxed_in": "r²SCAN", "starting_structure": "a calculated one from the Alexandria database"}, "ground_state": {"method": "r²SCAN", "program": "dft", "energy_above_hull_meV_per_atom": 91}, "notes_on_the_results": {"notes": ["By their coarse meshes of k-points, the list's energies can be several meV off.", "The runs in the list of orders had another structure, spin state or filling of the orbitals than the ground state, so their energies don't measure the coupling of its spins.", "The lowest orders that were compared lie within 1 meV per magnetic atom of each other, so in this method the crystal would order only below about 10 K, if at all, unless other pairs of spins couple more strongly.", "The crystal's relaxation began in space group P312 with 9 atoms in the primitive cell, and didn't keep that symmetry.", "The magnetic order is undecided, since the lowest states are too close to rank with confidence. One of them has opposed spins and no net moment, and the values are for another.", "This is the lowest state found from 13 collinear starts. The list's distances and energies, per Cu, are from rougher runs with fewer k-points, on one structure close to the final one. With the two compared states relaxed and with the full k-points, the best other state lies 0.1 meV per Cu higher. In the rougher runs, an opposed order at +0.4 meV per Cu has a gap in r²SCAN that is 0.07 eV wider than parallel spins'. The list leaves out further states, from +0.4 up.", "The starting structure's symmetry leaves electrons in a partly filled degenerate level, so strains that split it were tried too, and led to this state.", "Parallel spins gain 86 meV per Cu on leaving the crystal's symmetry, under which the electrons share a degenerate level's orbitals equally. That comes from filling some of those orbitals rather than others, together with the distortion, and mostly from the filling if the atoms hardly move.", "Without a U, the gap in r²SCAN of a compound with moments on an open d shell can be several times too narrow."]}}